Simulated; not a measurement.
{"formula": "Sr3PdGe3", "space_group": "C2/m", "property": "relaxed structure and formation energy", "method": {"name": "r²SCAN", "program": "dft", "known_error": "On alloys and other crystals with few anions or none in our tests, it missed measured formation enthalpies by 0.05 eV per atom and volumes by 1.5% on average. Its competing phases and elements may have used any of our builds. Put on one zero, their energies agreed within 0.13 meV per atom in nine of ten, but about one magnetic run in fifty ended in another state."}, "notes": ["A learned potential took the relaxation's first steps, and DFT finished it. No distortion of lower symmetry was looked for, except any that an order of spins or orbitals brings, so the crystal may be unstable against one.", "The hull is built from a list of measured and predicted phases of these elements, in the same method. Most of those were relaxed by a learned potential and then loosely by DFT, which in a few left the potential's cell as it was.", "In our tests the cohesive energies of 22 transition metals missed by 0.4 eV per atom on average, and a compound carries its elements' errors in proportion.", "The states at the Fermi level are averaged over about 0.1 eV.", "A label such as Sr1 counts that element's sites, in the structure's order.", "The formation energy is relative to fcc Sr (ferromagnetic in r²SCAN, unlike the real metal; the moments lower that metal by about 8 meV per Sr atom), fcc Pd (ferromagnetic in r²SCAN, unlike the real metal; the moments lower that metal by about 10 meV per Pd atom) and diamond Ge.", "Our list of phases has no other structure of this formula, so none was compared."], "values": {"formation_energy_eV_per_atom": -0.734, "energy_above_hull_meV_per_atom": 20, "cohesive_energy_eV_per_atom": 3.75, "band_gap_eV": 0.0, "states_at_fermi_level_per_eV_per_atom": 0.38, "unenhanced_sommerfeld_coefficient_mJ_per_K2_per_mol_of_atoms": 0.9, "density_g_per_cm3": 5.23, "volume_Å3_per_atom": 26.65, "magnetic_order": "none", "dimensions_of_bonding": 3, "is_polar": false, "nearest_neighbours_Å": {"Ge–Ge": 2.42, "Pd–Ge": 2.61, "Sr–Ge": 3.15}, "neighbours": {"Sr1": "6 Ge at 3.15 to 3.40 Å, 2 Pd at 3.21 Å and 4 Sr (1 at 3.85, 2 at 3.99 and 1 at 4.00 Å)", "Sr2": "7 Ge (4 at 3.25, 2 at 3.27 and 1 at 3.38 Å) and 6 Sr at 3.84 to 4.09 Å", "Sr3": "7 Ge at 3.25 to 3.51 Å and 4 Pd (1 at 3.29, 1 at 3.33 and 2 at 3.35 Å)", "Pd": "3 Ge at 2.61 Å and 6 Sr at 3.21 to 3.35 Å", "Ge1": "1 Ge at 2.42 Å, 2 Pd at 2.61 Å and 6 Sr at 3.15 to 3.51 Å", "Ge2": "1 Ge at 2.60 Å, 1 Pd at 2.61 Å (Ge–Ge–Pd 110°) and 7 Sr (4 at 3.25, 1 at 3.40 and 2 at 3.42 Å)", "Ge3": "2 Ge at 2.60 and 2.62 Å (111° apart) and 7 Sr at 3.25 to 3.38 Å"}, "lowest_mixture_of_other_formulas": [{"formula": "SrGe", "space_group": "Cmcm", "share_of_atoms": 0.571, "formation_energy_eV_per_atom": -0.721, "structure_is_from": "the Materials Project"}, {"formula": "SrPdGe", "space_group": "P2_1/c", "share_of_atoms": 0.429, "formation_energy_eV_per_atom": -0.797, "structure_is_from": "Alexandria"}], "energy_above_that_mixture_meV_per_atom": 20}, "structure": {"cell": {"a": 11.434, "b": 4.567, "c": 15.165, "beta": 109.56}, "sites": [["Sr", "4i", 0.0438, 0, 0.2746], ["Sr", "4i", 0.1717, 0, 0.5773], ["Sr", "4i", 0.3111, 0, 0.8932], ["Pd", "4i", 0.4104, 0, 0.1261], ["Ge", "4i", 0.0579, 0, 0.9461], ["Ge", "4i", 0.341, 0, 0.2733], ["Ge", "4i", 0.4661, 0, 0.5745]], "relaxed_in": "r²SCAN", "before_relaxation": {"source": "a calculated one from the Alexandria database", "space_group": "C2/m", "cell": {"a": 11.525, "b": 4.577, "c": 15.287, "beta": 109.85}, "sites": [["Sr", "4i", 0.0427, 0, 0.275], ["Sr", "4i", 0.1728, 0, 0.5772], ["Sr", "4i", 0.3121, 0, 0.893], ["Pd", "4i", 0.4087, 0, 0.1257], ["Ge", "4i", 0.0582, 0, 0.9455], ["Ge", "4i", 0.3379, 0, 0.2728], ["Ge", "4i", 0.4663, 0, 0.5744]]}}, "notes_on_the_results": {"notes": ["No moments survive from a start with parallel spins."]}, "run_times": {"relaxation_and_ground_state": ["The learned potential PET-MAD, first guess at the structure, which DFT may not use (14 atoms): 13 s on 4 vCPUs (AMD EPYC).", "r²SCAN single point (14 atoms, 30 k-points, spin-polarised): 29 s on 4 vCPUs (AMD EPYC).", "r²SCAN single point, 3 runs (14 atoms): from 8 s (108 k-points, light settings) to 22 s (288 k-points) on 16 vCPUs (AMD EPYC), summing to 43 s.", "r²SCAN relaxation (14 atoms, 120 k-points, 6 steps): 20 s on 16 vCPUs (AMD EPYC).", "r²SCAN single point with band energies (14 atoms, 144 k-points, bands at 215 k-points): 34 s on 16 vCPUs (AMD EPYC).", "Together these used 29 vCPU-minutes."]}}